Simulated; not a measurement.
{"formula": "YPtAu", "space_group": "I4mm", "property": "relaxed structure and formation energy", "method": {"name": "r²SCAN", "program": "our DFT code", "known_error": "On alloys and other crystals with few anions or none in our tests, it missed measured formation enthalpies by 0.05 eV per atom and volumes by 1.5% on average. Its competing phases and elements may have used any of our builds. Put on one zero, their energies agreed within 0.13 meV per atom in nine of ten, but about one magnetic run in fifty ended in another state."}, "notes": ["A learned potential took the relaxation's first steps, and DFT finished it. No distortion of lower symmetry was looked for, except any that an order of spins or orbitals brings, so the crystal may be unstable against one.", "The values with spin–orbit coupling rest on a further run, with no atom moved. All the others leave it out. In our tests on six compounds, our DFT code and VASP differed by 0.01 eV per atom on average in the coupling's effect on the formation energy.", "The hull is built from a list of measured and predicted phases of these elements, in the same method. Most of those were relaxed by a learned potential and then loosely by DFT, which in a few left the potential's cell as it was.", "In our tests the cohesive energies of 22 transition metals missed by 0.4 eV per atom on average, and a compound carries its elements' errors in proportion.", "The states at the Fermi level are averaged over about 0.1 eV.", "The formation energy is relative to hcp Y (ferromagnetic in r²SCAN, unlike the real metal; the moments lower that metal by about 40 meV per Y atom), fcc Pt and fcc Au.", "Our list of phases has no other structure of this formula, so none was compared."], "values": {"formation_energy_eV_per_atom": -0.992, "energy_above_hull_meV_per_atom": 76, "cohesive_energy_eV_per_atom": 5.4, "band_gap_eV": 0.0, "states_at_fermi_level_per_eV_per_atom": 0.4, "unenhanced_sommerfeld_coefficient_mJ_per_K2_per_mol_of_atoms": 0.95, "density_g_per_cm3": 13.25, "volume_Å3_per_atom": 20.09, "magnetic_order": "none", "formation_energy_with_spin_orbit_eV_per_atom": -0.958, "band_gap_with_spin_orbit_eV": 0.0, "states_at_fermi_level_with_spin_orbit_per_eV_per_atom": 0.42, "dimensions_of_bonding": 3, "is_polar": true, "nearest_neighbours_Å": {"Y–Au": 2.93, "Pt–Au": 2.94}, "neighbours": {"Y": "5 Au (1 at 2.93 and 4 at 3.02 Å), 5 Pt (4 at 2.95 and 1 at 3.08 Å) and 4 Y at 3.67 Å", "Pt": "5 Au (1 at 2.94 and 4 at 3.02 Å) and 5 Y (4 at 2.95 and 1 at 3.08 Å)", "Au": "5 Y (1 at 2.93 and 4 at 3.02 Å) and 5 Pt (1 at 2.94 and 4 at 3.02 Å)"}, "shortest_distances_of_other_pairs_Å": {"Pt–Pt": 3.67, "Au–Au": 3.67}, "lowest_mixture_of_other_formulas": [{"formula": "YAu2", "space_group": "I4/mmm", "share_of_atoms": 0.5, "formation_energy_eV_per_atom": -0.919, "structure_is_from": "the Materials Project"}, {"formula": "YPt2", "space_group": "Cmcm", "share_of_atoms": 0.5, "formation_energy_eV_per_atom": -1.216, "structure_is_from": "our own calculations"}], "energy_above_that_mixture_meV_per_atom": 76}, "structure": {"cell": {"a": 3.668, "c": 8.955}, "sites": [["Y", "2a", 0, 0, 0], ["Pt", "2a", 0, 0, 0.3443], ["Au", "2a", 0, 0, 0.6724]], "relaxed_in": "r²SCAN", "before_relaxation": {"source": "a calculated one from the Alexandria database", "space_group": "I4mm", "cell": {"a": 3.69, "c": 9.04}, "sites": [["Y", "2a", 0, 0, 0], ["Pt", "2a", 0, 0, 0.3444], ["Au", "2a", 0, 0, 0.6725]]}}, "notes_on_the_results": {"notes": ["The YPt₂ in the mixture lies 45 meV per atom below a measured form, which is in space group Fd-3m (COD 2310882).", "No lower state came from starting with parallel spins."]}, "run_times": {"relaxation_and_ground_state": ["The learned potential PET-MAD, first guess at the structure, which DFT may not use (3 atoms): 9 s on 4 vCPUs (AMD EPYC).", "Our DFT code, r²SCAN single point, 4 runs (3 atoms): from 5 s (147 k-points, spin-polarised) to 10 s (512 k-points, spin-polarised, light settings) on 4 vCPUs (Intel Xeon), summing to 28 s.", "Our DFT code, r²SCAN relaxation (3 atoms, 600 k-points, 4 steps): 10 s on 4 vCPUs (Intel Xeon).", "Our DFT code, r²SCAN relaxation (3 atoms, 3,888 k-points, 4 steps): 16 s on 16 vCPUs (Intel Xeon).", "Our DFT code, r²SCAN single point with band energies (3 atoms, 864 k-points, bands at 336 k-points): 16 s on 4 vCPUs (Intel Xeon).", "Our DFT code, r²SCAN single point with density of states (3 atoms, 3,087 k-points): 29 s on 4 vCPUs (Intel Xeon).", "Our DFT code, r²SCAN+SOC single point with density of states (3 atoms, 3,087 k-points): 16 s on 16 vCPUs (Intel Xeon).", "Together these used 15 vCPU-minutes."]}}